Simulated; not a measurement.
{"formula": "RbNiTc2O8", "space_group": "C2/m", "property": "orbital make-up of the electronic states", "method": {"name": "r²SCAN+U (U = 2.4 eV on Ni), with Löwdin's projections of the states", "program": "our DFT code", "known_error": "In our tests on eleven compounds of Cr to Ni, VASP's U, which acts on other orbitals than our DFT code's, gave the d states 1 to 9 points more of the valence edge, in one made the lowest empty state another band's, and moved the d states' centre up by up to 0.4 eV and the anion's p down by up to 0.6 in the five where those were compared, while another choice of orbitals often changes a share by 10 to 60% of itself."}, "notes": ["Our DFT code projects the states on free atoms' orbitals, made orthogonal by Löwdin's method, and our own script averages over energy, so counts and shares are approximate.", "A shell's centre is the mean energy of the middle 80% of its filled states, over all its element's atoms, and its marks are the means around their 10% and 90% points. Its count includes its share of the bonds, so a formally empty shell has one too.", "What a shell has below the lowest energy that is counted, as in the 2s bands of N, O and F, is left out, so its count can be short.", "Energies are from the Fermi level, and states are counted down to −12 eV, or −17 for Rb 4p. A shell may have gaps between its marks, so its centre is a mean and needn't be a level. Weight in a distant band can pull a mark far out, and the centre too.", "The U lowers the filled states of the shell that it acts on and raises the empty ones, so these figures depend on its size.", "Densities of states are of both spins, and are converged to about 5%, except beside narrow peaks and in dips. Those at the Fermi level are averaged over about 0.1 eV, so beside a steep edge they take in its tail.", "The empty d shell of Rb isn't projected on, though those of Ca, Sr and Ba are. So the other atoms' figures take in part of that weight, and can read up to about a fifth higher than they would beside one of those three.", "The rest of the states lies in shells that aren't named, such as most elements' outer s, or in no orbital, as between the atoms. Most metals' empty p shells aren't projected on, so their neighbours' counts and shares take in part of that weight.", "These states are calculated without spin–orbit coupling, which would split Rb 4p.", "The remaining notes are on the crystal's structure and ground state.", "r²SCAN+U can choose the wrong magnetic order, or give one to a crystal that really has none."], "caution": "The crystal's structure or ground state is in some doubt; see the notes after the results.", "values": {"filled_shells": {"Rb 4p": {"electrons_per_atom": 6.0, "centre_eV": -11.27, "lower_mark_eV": -11.3, "upper_mark_eV": -11.1}, "Ni 3d": {"electrons_per_atom": 8.2, "centre_eV": -4.54, "lower_mark_eV": -7.4, "upper_mark_eV": -3.1}, "Tc 4d": {"electrons_per_atom": 4.3, "centre_eV": -7.3, "lower_mark_eV": -8.3, "upper_mark_eV": -4.2}, "O 2p": {"electrons_per_atom": 4.8, "centre_eV": -5.35, "lower_mark_eV": -7.9, "upper_mark_eV": -3.6}}, "states_at_the_fermi_level_per_eV_per_atom": 0.27, "mean_states_per_eV_per_atom_in_ranges_from_the_fermi_level": {"−1.5 to 0 eV": 0.055, "−0.3 to 0 eV": 0.28, "0 to 0.3 eV": 0.49, "0 to 1.5 eV": 0.4}, "shares_at_the_fermi_level_percent": {"Tc 4d": 45, "O 2p": 42, "Ni 3d": 10, "the rest": 4}, "states_at_the_fermi_level_per_eV_per_atom_of_its_element": {"Ni 3d": 0.32, "Tc 4d": 0.73, "O 2p": 0.17}}, "structure": {"cell": {"a": 8.812, "b": 5.707, "c": 8.107, "beta": 96.89}, "sites": [["Rb", "2a", 0, 0, 0], ["Ni", "2c", 0, 0, 0.5], ["Tc", "4i", 0.3814, 0, 0.701], ["O", "4i", 0.2279, 0, 0.5456], ["O", "4i", 0.3164, 0, 0.8923], ["O", "8j", 0.0077, 0.2496, 0.3195]], "relaxed_in": "r²SCAN+U (U = 2.4 eV on Ni)", "starting_structure": "a calculated one from the Alexandria database"}, "ground_state": {"method": "r²SCAN+U", "program": "our DFT code", "energy_above_hull_meV_per_atom": 60, "magnetic_order": "ferromagnetic", "kind_of_order_is_decided_in_this_method": false}, "notes_on_the_results": {"notes": ["Within 1.5 eV of the Fermi level the density of states, per eV and atom and averaged over about 0.1 eV, is highest (0.79) at +0.40 eV. It stays above half of that from +0.08 to +0.72 eV. Unaveraged, it is under 0.002, as in a gap or a very light band, from about −2.77 to −0.27 eV.", "The remaining notes are on the crystal's structure and ground state.", "The magnetic order is undecided, since the lowest states are too close to rank with confidence.", "The electrons with a U may settle in several states, and this is the lowest that a search found in this cell.", "The ground state's Fermi level lies about 0.3 eV above a gap of about 2.5 eV, with 1 electron between them for every 12 atoms.", "The crystal comes out as a metal with its U, which suits insulators: a U favours moments, and an order of charges or orbitals that would open a gap can be missed."]}, "run_times": {"this_property": ["Our DFT code, r²SCAN+U single point with density of states (12 atoms, 320 k-points, 1,568-point k-mesh for the density of states, spin-polarised): 5.4 min on 16 vCPUs (Intel Xeon)."]}}